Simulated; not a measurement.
{"formula": "ZrCoSn", "space_group": "F-43m", "property": "relaxed structure and formation energy", "method": {"name": "r²SCAN", "program": "dft", "known_error": "On magnetic metals in our tests, it missed measured formation enthalpies by 0.08 eV per atom and volumes by 2% on average. Its competing phases and elements may have used any of our builds. Put on one zero, their energies agreed within 0.13 meV per atom in nine of ten, but about one magnetic run in fifty ended in another state."}, "notes": ["A learned potential took the relaxation's first steps, and DFT finished it. No distortion of lower symmetry was looked for, except any that an order of spins or orbitals brings, so the crystal may be unstable against one.", "The values with spin–orbit coupling rest on a further run, with no atom moved and the spins started along c. All the others leave it out.", "The hull is built from a list of measured and predicted phases of these elements, in the same method. Most of those were relaxed by a learned potential and then loosely by DFT, which in a few left the potential's cell as it was.", "In our tests the cohesive energies of 22 transition metals missed by 0.4 eV per atom on average, and a compound carries its elements' errors in proportion.", "The states at the Fermi level are averaged over about 0.1 eV.", "The formation energy is relative to ω-Zr (lower in r²SCAN than its usual form), ferromagnetic fcc Co (lower in r²SCAN than its usual form) and grey Sn.", "r²SCAN puts the magnetic metals Cr, Fe and Co too low in energy beside many of their compounds, so one that has been made can seem unstable, most of all where that element is among its competing phases. In our tests, the formation energies of CoSb, Co₂P, Zr₂Co, HfCo₂, FeGe, FeSi and Cr₃Si lay about 0.1 to 0.2 eV per atom above measured ones, but those of Pt's alloys with Cr or Fe (CrPt₃, FePt, FePt₃ and Fe₃Pt) lay about as far below. r²SCAN puts grey tin, the reference for Sn, about 0.1 eV per atom too far below white tin, the metal (against the real difference in Mehl et al., arXiv:2010.07168). So a metal's formation energy can be about 0.1 eV too high for each Sn atom, as our fit to measured intermetallics also finds, with a wide scatter. That changes its energy above the hull only where elemental Sn is a competing phase.", "r²SCAN can give a metal moments that are too large, or that the real one lacks, and can choose the wrong order."], "caution": "Some of these results are doubtful; see the notes after them.", "structure": {"cell": {"a": 6.157}, "sites": [["Zr", "4a", 0, 0, 0], ["Co", "4c", 0.25, 0.25, 0.25], ["Sn", "4b", 0.5, 0.5, 0.5]], "relaxed_in": "r²SCAN", "before_relaxation": {"source": "a calculated one from the Alexandria database", "space_group": "F-43m", "cell": {"a": 6.163}, "sites": [["Zr", "4a", 0, 0, 0], ["Co", "4c", 0.25, 0.25, 0.25], ["Sn", "4b", 0.5, 0.5, 0.5]]}}, "values": {"formation_energy_eV_per_atom": -0.425, "energy_above_hull_meV_per_atom": 38, "cohesive_energy_eV_per_atom": 4.98, "band_gap_eV": 0.0, "states_at_fermi_level_per_eV_per_atom": 1.01, "unenhanced_sommerfeld_coefficient_mJ_per_K2_per_mol_of_atoms": 2.37, "density_g_per_cm3": 7.65, "volume_Å3_per_atom": 19.45, "magnetic_order": "antiferromagnetic", "kind_of_order_is_decided_in_this_method": true, "net_moment_μB_per_formula_unit": 0.0, "formation_energy_with_spin_orbit_eV_per_atom": -0.426, "band_gap_with_spin_orbit_eV": 0.0, "states_at_fermi_level_with_spin_orbit_per_eV_per_atom": 1.02, "dimensions_of_bonding": 3, "is_polar": false, "nearest_neighbours_Å": {"Co–Sn": 2.67, "Zr–Co": 2.67}, "neighbours": {"Zr": "4 Co at 2.67 Å and 6 Sn at 3.08 Å", "Co": "4 Zr at 2.67 Å and 4 Sn at 2.67 Å", "Sn": "4 Co at 2.67 Å and 6 Zr at 3.08 Å"}, "lowest_mixture_of_other_formulas": [{"formula": "Co2ZrSn", "space_group": "Fm-3m", "share_of_atoms": 0.667, "formation_energy_eV_per_atom": -0.396, "structure_is_from": "the Materials Project"}, {"formula": "Zr5Sn4", "space_group": "P6_3/mcm", "share_of_atoms": 0.25, "formation_energy_eV_per_atom": -0.65, "structure_is_from": "the Materials Project"}, {"formula": "ZrSn2", "space_group": "Fddd", "share_of_atoms": 0.083, "formation_energy_eV_per_atom": -0.434, "structure_is_from": "the Materials Project"}], "energy_above_that_mixture_meV_per_atom": 38}, "measured": ["Measured on ZrCoSn (P-62m): volume 17.48 Å³/atom (diffraction)."], "notes_on_the_results": {"notes": ["Another structure of this formula, a measured one (COD 1525309) in space group P-62m, lies 17 meV per atom below the crystal. That structure has a formation energy of −0.442 eV per atom and 17.6 Å³ per atom, and is listed with 9 atoms in its primitive cell. On its own mesh of k-points, that structure's gap is zero in r²SCAN.", "The relaxed crystal is itself among the listed phases, one built by analogy with a form of ZrNiSn.", "In its magnetic order, a distortion strains the crystal by up to 0.2%, which is averaged out in the structure that is given."]}, "run_times": {"relaxation_and_ground_state": ["The learned potential PET-OMat, first guess at the structure, which DFT may not use (3 atoms): 12 s on 4 vCPUs (AMD EPYC).", "r²SCAN single point, 7 runs: from 7 s (3 atoms, 8×8×8 k-mesh, spin-polarised, light settings) to 33 s (12 atoms, 128 k-points, spin-polarised, light settings) on 4 vCPUs (Intel Xeon), summing to 1.9 min.", "r²SCAN single point (6 atoms, 2,048 k-points, spin-polarised): 32 s on 16 vCPUs (Intel Xeon).", "r²SCAN relaxation (3 atoms, 9×9×9 k-mesh, spin-polarised, 5 steps): 16 s on 4 vCPUs (Intel Xeon).", "r²SCAN relaxation, 3 runs (spin-polarised): from 5 s (3 atoms, 15×15×15 k-mesh, 3 steps) to 18 s (6 atoms, 2,048 k-points, 4 steps) on 16 vCPUs, summing to 37 s.", "r²SCAN single point with band energies (6 atoms, 2,048 k-points, bands at 186 k-points, spin-polarised): 27 s on 16 vCPUs (Intel Xeon).", "r²SCAN single point with density of states (6 atoms, 245 k-points, 1,960-point k-mesh for the density of states, spin-polarised): 20 s on 16 vCPUs (Intel Xeon).", "r²SCAN+SOC single point with density of states (6 atoms, 245 k-points, 1,960-point k-mesh for the density of states): 29 s on 16 vCPUs (Intel Xeon).", "Together these used 48 vCPU-minutes."]}}